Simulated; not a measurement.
{"formula": "KAg2PS4", "space_group": "I-42m", "property": "relaxed structure and ground state", "method": {"name": "revPBE+D3", "program": "dft", "in_general": "The crystal is relaxed with density functional theory in a plane-wave PAW code, using revPBE+D3, with spin. That is revPBE, a GGA functional, with the D3(BJ) correction for dispersion forces. DFT starts from a learned potential's guess (PET-MAD or PET-OMat) where that lies near the starting structure, and from the starting structure too where the guess goes far. A few collinear magnetic orders are tried wherever a moment survives, and the relaxation keeps the starting symmetry unless such an order lowers it. All this is at 0 K, for perfectly ordered crystals, without zero-point energy, spin–orbit coupling or a Hubbard U."}, "values": {"volume_Å3_per_atom": 21.45, "density_g_per_cm3": 4.01, "formation_energy_eV_per_atom": -0.507, "band_gap_eV": 1.08, "least_direct_gap_eV": 1.5, "magnetic_order": "none"}, "structure": {"cell": {"a": 6.623, "c": 7.825}, "sites": [["K", "2a", 0, 0, 0], ["Ag", "4d", 0, 0.5, 0.25], ["P", "2b", 0, 0, 0.5], ["S", "8i", 0.1836, 0.1836, 0.3561]], "relaxed_in": "revPBE+D3", "starting_structure": "a measured one from the Crystallography Open Database", "before_relaxation": {"space_group": "I-42m", "cell": {"a": 6.647, "c": 8.169}, "sites": [["K", "2a", 0, 0, 0], ["Ag", "4d", 0, 0.5, 0.25], ["P", "2b", 0, 0, 0.5], ["S", "8i", 0.1813, 0.1813, 0.3602]]}}, "measured": ["Measured at an unlisted temperature: a = 6.647 Å and c = 8.169 Å (Wu and Bensch, Journal of Solid State Chemistry, 2008; COD 1509658). The relaxed volume is 4.9% smaller. In the measured cell, the relaxed fractional coordinates put every atom within 0.04 Å of its measured place."], "notes_on_the_results": {"notes": ["Relaxed KAg₂PS₄: space group I-42m, 8 atoms in the primitive cell, 21.45 Å³ per atom, 4.01 g/cm³", "Neighbours: K has 8 S (4 at 3.17 and 4 at 3.27 Å) [KS₈ triangular dodecahedron]. Ag has 4 S at 2.56 Å [AgS₄, with angles of 96 and 142°]. P has 4 S at 2.06 Å. S has 1 P at 2.06 Å, 2 Ag at 2.56 Å and 2 K at 3.17 and 3.27 Å. The shortest K–Ag distance is 3.85 Å and Ag–Ag 3.91 Å.", "Formation energy: −0.507 eV per atom, from bcc K (space group Im-3m), fcc Ag (space group Fm-3m), black P (space group Cmce; measured enthalpies start from red P or else from white P, which lies higher) and orthorhombic S₈ (space group Fddd).", "Magnetism: no moments survive from a start with parallel spins.", "Band gap (revPBE+D3): 1.08 eV, indirect, from the zone-boundary point k = (0, 0, 1) to Γ. The least direct gap is 1.50 eV, at the zone-boundary point k = (0, 0, 1). Here k is in the reciprocal axes of the conventional cell."]}, "run_times": {"this_calculation": ["revPBE+D3 single point, 2 runs (8 atoms): 7 s (75 k-points, spin-polarised) and 21 s (6×6×6 k-mesh) on 4 vCPUs (Intel Xeon).", "revPBE+D3 relaxation (8 atoms, 75 k-points, 6 steps): 9 s on 4 vCPUs (Intel Xeon).", "revPBE+D3 single point with band energies, 2 runs (8 atoms, 75 k-points): 7 s (bands at 13 k-points) and 11 s (bands at 59 k-points) on 4 vCPUs (Intel Xeon).", "s-dftd3, D3 dispersion energies at several volumes (8 atoms): 1 s on 4 vCPUs (AMD EPYC).", "Together these used 3.7 vCPU-minutes."]}}